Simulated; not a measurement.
{"formula": "Co2FeAl", "space_group": "Fm-3m", "property": "dilute substitutional solute", "of": {"solute": "Si"}, "method": {"name": "r²SCAN supercell, relaxed in a fixed cell and corrected for its strain", "program": "dft", "known_error": "In pure non-magnetic metals, plain r²SCAN missed 22 measured heats of solution by 0.13 eV on average and up to 0.5, 32 changes of volume by 0.6 Å³ and up to 3.8, with transition metals' the worst, and 18 bindings with a vacancy by 0.07 eV and up to 0.2, and all three heats at saturation were 0.3 to 0.7 eV too high; no compound was checked; no magnet was checked in this functional."}, "notes": ["One atom of Si took the place of one of Al or Fe or Co in a ferromagnetic supercell of 64 atoms that repeats every 9.8 Å, and the atoms were relaxed in the fixed cell. Each of three unlike sites was calculated.", "No site between the atoms was calculated. Each relaxation kept its starting symmetry, so a lower form with less would have been missed. Zero-point motion and the entropy of vibrations are left out.", "The remaining notes are on the crystal's structure and ground state.", "r²SCAN can give a metal moments that are too large, or that the real one lacks, and can choose the wrong order."], "values": {"replaces": "Al", "heat_of_solution_from_its_element_eV": -1.51, "chemical_potential_of_the_replaced_atom_for_that_heat_from_its_element_eV": -1.12, "heat_of_solution_at_saturation_eV": -0.08, "change_of_volume_Å3_per_solute_atom": -1.6}, "structure": {"cell": {"a": 5.659}, "sites": [["Co", "8c", 0.25, 0.25, 0.25], ["Fe", "4a", 0, 0, 0], ["Al", "4b", 0.5, 0.5, 0.5]], "relaxed_in": "r²SCAN", "starting_structure": "a calculated one from the Materials Project"}, "ground_state": {"method": "r²SCAN", "program": "dft", "energy_above_hull_meV_per_atom": 0, "magnetic_order": "ferromagnetic"}, "notes_on_the_results": {"notes": ["Its heat of solution on Al is −1.51 eV, counted from Si (space group Fd-3m), so dissolving it gives off heat. That is for the growth of the host that favours the solute most, with a chemical potential, counted from the element at 0 K, of −1.12 eV for Al, in equilibrium with elemental Co and solid Fe₃Co₄Al from Alexandria. It would be −0.88 eV on Fe and 0.20 eV on Co, in the growth that favours each. So those differences aren't site preferences. In a growth in which the host is poorest in Al, the Si prefers the site of Al to that of Fe by 0.67 eV. In a growth in which the host is poorest in Fe, the Si prefers the site of Al to that of Fe by 0.58 eV. In a growth in which the host is poorest in Co, the Si prefers the site of Al to that of Fe by 0.58 eV. At saturation the heat on Al is −0.08 eV, with chemical potentials, counted from the elements at 0 K, of −0.92 eV for Si and −0.62 eV for Al, in equilibrium with solid Fe₄Co₈Al₃Si (structure by analogy). That heat depends on how stable solid Fe₄Co₈Al₃Si really is, for which only a predicted structure was used. With little or no cost even then, it may dissolve far beyond the dilute limit, or form a compound that isn't listed.", "Relaxing moves the nearest atoms: 8 Co by 0.04 Å inwards on average; 6 Fe by 0.01 Å outwards on average. By the cell's stress and the host's bulk modulus, each atom of Si would shrink the crystal by 1.6 Å³, or 15% of a mean atom's volume. The Si has next to no moment. It changes the crystal's net moment by +0.84 μB."]}, "run_times": {"this_property": ["Choice of a supercell: 3 s on 16 vCPUs (Intel Xeon).", "r²SCAN single point, 3 runs (4 atoms, 3,456 k-points, spin-polarised): 8 to 10 s each on 4 vCPUs, summing to 27 s.", "r²SCAN single point, 3 runs (64 atoms, 6×6×6 k-mesh, spin-polarised): 78 s to 2.6 min each on 16 vCPUs (AMD EPYC), summing to 5.3 min.", "r²SCAN relaxation in a fixed cell, 6 runs (64 atoms, 3×3×3 k-mesh, spin-polarised): from 24 s (3 steps) to 67 s (5 steps) on 16 vCPUs (AMD EPYC), summing to 4.4 min.", "Together these used 2.6 vCPU-hours.", "Its runs, timed or not, include those on the perfect crystal, but not any shared ones behind its elements' energies and its competing phases."]}}